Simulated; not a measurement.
{"formula": "CuTi2S4", "space_group": "R-3m", "property": "surface energy and work function", "of": {"face": "(1 0 -1 1)", "terminations": ["Ti, with 2 S at 1.19 Å beneath it as cut", "Ti, with Ti at 0.49 Å and 2 S at 1.19 Å beneath it as cut"]}, "method": {"name": "r²SCAN on a slab", "program": "dft", "known_error": "In our r²SCAN tests on four faces of Fe and Ni, work functions were 0.25 to 1.0 eV too low, and Fe's mean surface energy matched measurement; other magnets' are untested."}, "notes": ["The slab was started in the crystal's magnetic order, and no other was tried at the face.", "The surface stress is rough: in our test on one face of a metal, it went from 0.8 to 1.9 N/m with the mesh and the thickness.", "The moments are sizes, for each element's outermost atoms, however deep those lie. Each is within a sphere whose radius is about 0.4 of its atom's shortest bond, so a change in that bond at the face changes the value by that alone.", "The cut isn't flat, but goes round some atoms.", "The cut breaks 10.9 Ti–S (2.44 to 2.47 Å) and 2.4 Cu–S (2.25 Å) bonds per nm², for the two new faces together.", "The slab's two sides differ, so its energy and stress are their means, and any pair of numbers is in the order of the terminations.", "The slab is bare and stoichiometric. A learned potential (PET-OMat) chose its cut and starting positions, from which r²SCAN relaxed it, with its middle held. A reconstruction may have been missed, and no other thickness was tried.", "The remaining notes are on the crystal's structure and ground state.", "A real form can lie above another if it is made at high pressure or temperature. DFT can also misrank two forms, as r²SCAN puts rutile above anatase, and hcp Co above bcc.", "Without a U, r²SCAN can turn an insulating sulfide or selenide with moments into a metal, as r²SCAN did GaV₄S₈ in our tests, though most such metals had no gap in HSE06 either.", "r²SCAN can give a metal moments that are too large, or that the real one lacks, and can choose the wrong order."], "caution": "Some of these results are doubtful; see the notes after them.", "structure": {"cell": {"a": 7.022, "c": 34.694}, "sites": [["Cu", "6c", 0, 0, 0.1465], ["Cu", "6c", 0, 0, 0.3127], ["Ti", "3a", 0, 0, 0], ["Ti", "3b", 0, 0, 0.5], ["Ti", "18h", 0.1662, 0.8338, 0.2511], ["S", "6c", 0, 0, 0.2115], ["S", "6c", 0, 0, 0.3767], ["S", "18h", 0.1593, 0.8407, 0.5422], ["S", "18h", 0.1603, 0.8397, 0.9563]], "relaxed_in": "r²SCAN", "starting_structure": "a measured one from the Crystallography Open Database", "slab": {"atoms": 56, "thickness_A": 12.0, "surface_cell": {"a": 7.02, "b": 12.25, "gamma": 106.6}}}, "values": {"mean_surface_energy_J_per_m2": 0.85, "work_function_eV": [4.13, 3.79], "mean_tensile_surface_stress_averaged_over_directions_N_per_m": -0.6, "outer_atoms_move_out_from_slab_middle_A": [{"Ti": -0.43}, {"Ti": -0.56}], "moment_within_spheres_of_topmost_atoms_μB": [{"Ti": 0.52}, {"Ti": 0.26}], "their_moment_within_spheres_in_the_crystal_μB": [{"Ti": 0.4}, {"Ti": 0.4}]}, "ground_state": {"method": "r²SCAN", "program": "dft", "energy_above_hull_meV_per_atom": 22, "magnetic_order": "ferromagnetic", "kind_of_order_is_decided_in_this_method": false}, "notes_on_the_results": {"notes": ["Relaxing forms new Ti–S bonds of 2.33 Å in place of severed ones.", "It moves Ti atoms by up to 2.0 Å, so the values are of a face that has rearranged, and may no longer end as it was cut.", "Another cut of this face gives 0.76 J/m², as the mean of its two sides.", "The remaining notes are on the crystal's structure and ground state.", "The crystal lies 22 meV per atom above another structure of this formula, a measured one (COD 4311684) in space group Fd-3m.", "The magnetic order is undecided, since the lowest states are too close to rank with confidence."]}, "run_times": {"this_property": ["The learned potential PET-OMat, first guess at the structure, which DFT may not use (28 atoms): 16 s on 4 vCPUs (AMD EPYC).", "The learned potential PET-OMat, screening and relaxations of candidate slabs, 4 runs: from 64 s (at most 96 atoms, 1 face) to 3.7 min (at most 146 atoms, 4 faces) on 16 vCPUs, summing to 9.5 min.", "r²SCAN relaxation in a fixed cell, 8 runs (spin-polarised, cell with vacuum): from 2.2 min to 9.9 min (both of those: 56 atoms, 18 k-points, 6 steps) on 16 vCPUs, summing to 41 min.", "r²SCAN single point, 10 runs (spin-polarised): from 57 s (28 atoms, 64 k-points, cell with vacuum) to 10 min (28 atoms, 480 k-points) on 16 vCPUs (Intel Xeon), summing to 62 min.", "Together these used 30 vCPU-hours.", "These runs were for 6 cuts of its faces together."]}}